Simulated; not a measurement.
{"formula": "K3CdF6", "space_group": "P2_1/c", "property": "electric field gradients and quadrupole couplings", "method": {"name": "r²SCAN", "program": "dft", "known_error": "In our tests on 74 crystals, none a known magnet or with a U, 83 quadrupole couplings lay typically 10% from the measured ones, but small ones can be far off, and in four salts with nearly degenerate d orbitals Fe's Mössbauer splittings were mostly 1.6 to 3 times too large."}, "notes": ["The gradients are for atoms at rest. Vzz is the tensor's principal value of largest size. A coupling is the size of eQVzz/h, for the isotope's tabulated quadrupole moment Q (Stone, IAEA, INDC(NDS)-0833, 2021). A site's number counts its element's sites in the structure's order.", "The gradients are those of the magnetic state, whose order, uneven filling of the orbitals or slight distortion can give a site a gradient or an asymmetry that the structure's symmetry forbids. Where it makes a site's atoms differ, the largest is given. An NQR line leaves out the hyperfine field of that order, which would split it.", "The remaining notes are on the crystal's structure and ground state.", "Without a U, r²SCAN can turn an insulating oxide or halide with moments into a metal.", "r²SCAN can give a metal moments that are too large, or that the real one lacks, and can choose the wrong order."], "caution": "Some of these results are doubtful; see the notes after them.", "values": {"sites": {"K1": {"Vzz_1e21_V_per_m2": -0.85, "asymmetry": 0.42, "Vzz_axis": "at 41° to its shortest bond (to F)", "isotope": "39K", "quadrupole_coupling_size_MHz": 1.24, "highest_NQR_line_MHz": 0.637}, "K2": {"Vzz_1e21_V_per_m2": -1.29, "asymmetry": 0.92, "Vzz_axis": "towards a neighbouring F", "isotope": "39K", "quadrupole_coupling_size_MHz": 1.88, "highest_NQR_line_MHz": 1.07}, "Cd": {"Vzz_1e21_V_per_m2": -2.01, "asymmetry": 0.55}, "F1": {"Vzz_1e21_V_per_m2": 12.2, "asymmetry": 0.07}, "F2": {"Vzz_1e21_V_per_m2": 10.6, "asymmetry": 0.08}, "F3": {"Vzz_1e21_V_per_m2": 12.9, "asymmetry": 0.03}}}, "structure": {"cell": {"a": 6.208, "b": 6.533, "c": 10.696, "beta": 124.55}, "sites": [["K", "2a", 0, 0, 0], ["K", "4e", 0.2239, 0.0587, 0.7453], ["Cd", "2d", 0.5, 0, 0.5], ["F", "4e", 0.1761, 0.18, 0.4523], ["F", "4e", 0.2518, 0.7315, 0.4271], ["F", "4e", 0.3909, 0.0569, 0.276]], "relaxed_in": "r²SCAN", "starting_structure": "a calculated one from the Alexandria database"}, "ground_state": {"method": "r²SCAN", "program": "dft", "energy_above_hull_meV_per_atom": 20, "magnetic_order": "ferromagnetic", "kind_of_order_is_decided_in_this_method": false}, "notes_on_the_results": {"notes": ["At Cd, F1, F2 and F3, a coarser mesh of k-points may change the gradient by up to a quarter, or by 0.04 × 10²¹ V/m² where it is small.", "Where the asymmetry is near 1, Vzz's sign and axis say little.", "The remaining notes are on the crystal's structure and ground state.", "The magnetic order is undecided, since the lowest states are too close to rank with confidence."]}, "run_times": {"this_property": ["r²SCAN single point with electric field gradients, 2 runs (20 atoms, spin-polarised): 53 s (240 k-points) and 4.2 min (500 k-points) on 16 vCPUs."]}}